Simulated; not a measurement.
{"formula": "NaPbInCl6", "space_group": "P-31c", "property": "relaxed structure and formation energy", "method": {"name": "r²SCAN+rVV10", "program": "dft"}, "notes": ["A learned potential took the relaxation's first steps, and DFT finished it. No distortion of lower symmetry was looked for, except any that an order of spins or orbitals brings, so the crystal may be unstable against one.", "The values with spin–orbit coupling rest on a further run, with no atom moved. All the others leave it out. In our tests on four compounds of Pb, formation energies lay 0.12 eV per atom below measured enthalpies on average without the coupling, and 0.03 below with it.", "The hull is built from a list of measured and predicted phases of these elements, in the same method. Most of those were relaxed by a learned potential and then loosely by DFT, which in a few left the potential's cell as it was.", "Without spin–orbit coupling, which lowers free atoms of Tl, Pb, Bi and Po, the cohesive energy is too high.", "The formation energy is relative to bcc Na, fcc Pb, fcc In and Cl₂ molecules.", "Our list of phases has no other structure of this formula, so none was compared.", "Without spin–orbit coupling, the gap in r²SCAN+rVV10 of a halide of Tl or Pb is typically about 10% too narrow.", "With spin–orbit coupling a gap in r²SCAN+rVV10 is usually too narrow, so it needn't be nearer the real one than the gap without."], "structure": {"cell": {"a": 6.798, "c": 12.127}, "sites": [["Na", "2c", "1/3", "2/3", 0.25], ["Pb", "2b", 0, 0, 0], ["In", "2d", "2/3", "1/3", 0.25], ["Cl", "12i", 0.0232, 0.3678, 0.6302]], "relaxed_in": "r²SCAN+rVV10", "before_relaxation": {"source": "a calculated one from the Alexandria database", "space_group": "P-31c", "cell": {"a": 6.923, "c": 12.348}, "sites": [["Na", "2c", "1/3", "2/3", 0.25], ["Pb", "2b", 0, 0, 0], ["In", "2d", "2/3", "1/3", 0.25], ["Cl", "12i", 0.0269, 0.3665, 0.6312]]}}, "values": {"formation_energy_eV_per_atom": -1.589, "energy_above_hull_meV_per_atom": 27, "cohesive_energy_eV_per_atom": 3.23, "band_gap_eV": 3.45, "gap_is_direct": false, "least_direct_gap_eV": 3.65, "density_g_per_cm3": 3.82, "volume_Å3_per_atom": 26.96, "magnetic_order": "none", "formation_energy_with_spin_orbit_eV_per_atom": -1.552, "band_gap_with_spin_orbit_eV": 3.2, "least_direct_gap_with_spin_orbit_eV": 3.25, "dimensions_of_bonding": 3, "is_polar": false, "nearest_neighbours_Å": {"In–Cl": 2.53, "Na–Cl": 2.73, "Pb–Cl": 2.89}, "neighbours": {"Na": "6 Cl at 2.73 Å [NaCl₆ octahedron, angles 80 to 94°]", "Pb": "6 Cl at 2.89 Å [PbCl₆ octahedron, angles 87 to 93°]", "In": "6 Cl at 2.53 Å [InCl₆ octahedron]", "Cl": "1 In at 2.53 Å, 1 Na at 2.73 Å and 1 Pb at 2.89 Å"}, "shortest_distances_of_other_pairs_Å": {"Na–In": 3.92}, "lowest_mixture_of_other_formulas": [{"formula": "Na3InCl6", "space_group": "P-31c", "share_of_atoms": 0.37, "formation_energy_eV_per_atom": -1.877, "structure_is_from": "the Materials Project"}, {"formula": "PbCl2", "space_group": "Pnma", "share_of_atoms": 0.333, "formation_energy_eV_per_atom": -1.464, "structure_is_from": "the Materials Project"}, {"formula": "InCl3", "space_group": "C2/m", "share_of_atoms": 0.296, "formation_energy_eV_per_atom": -1.461, "structure_is_by_analogy": true}], "energy_above_that_mixture_meV_per_atom": 27}, "notes_on_the_results": {"notes": ["Through its 6 Cl, Na shares edges with 3 In, and corners with 6 Pb. Through its 6 Cl, Pb shares corners with 6 Na and 6 In. Through its 6 Cl, In shares edges with 3 Na, and corners with 6 Pb.", "No moments survive from a start with parallel spins.", "The band gap is indirect, from Γ to M. The least direct gap lies at M."], "on_the_method": {"known_error": "On compounds with a large volume per atom in our tests, it missed measured formation enthalpies by 0.06 eV per atom and volumes by 1.7% on average. Its competing phases and elements may have used any of our builds. Put on one zero, their energies agreed within 0.13 meV per atom in nine of ten, but about one magnetic run in fifty ended in another state."}}, "run_times": {"relaxation_and_ground_state": ["The learned potential PET-MAD, first guess at the structure, which DFT may not use (18 atoms): 12 s on 4 vCPUs (AMD EPYC).", "r²SCAN+rVV10 single point, 3 runs (18 atoms): from 11 s (75 k-points) to 22 s (32 k-points, spin-polarised) on 4 vCPUs, summing to 48 s.", "r²SCAN+rVV10 relaxation (18 atoms, 32 k-points, 5 steps): 9 s on 16 vCPUs (Intel Xeon).", "r²SCAN+rVV10 single point with band energies, 3 runs (18 atoms, 32 k-points): from 7 s (bands at 15 k-points) to 11 s (bands at 25 k-points) on 16 vCPUs (Intel Xeon), summing to 27 s.", "r²SCAN+rVV10 single point with band energies (18 atoms, 32 k-points, bands at 6 k-points): 20 s on 4 vCPUs (Intel Xeon).", "r²SCAN+rVV10+SOC single point with band energies, 2 runs (18 atoms, 18 k-points): 27 s (with a search for the band edges over many further k-points) and 29 s (bands at 9 k-points) on 16 vCPUs (Intel Xeon).", "Together these used 30 vCPU-minutes."]}}